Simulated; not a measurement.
{"formula": "CH9Cl2N5", "space_group": "P2_1/c", "property": "orbital make-up of the electronic states", "method": {"name": "r²SCAN+rVV10, with Löwdin's projections of the states", "program": "our DFT code", "known_error": "In our tests on 61 crystals, our DFT code and VASP agreed within 0.05 eV on a centre and 1 point on a share nine times in ten, but another choice of orbitals often changes a share by 10 to 60% of itself, and typically moves a centre by 0.1 eV, or by 0.3 for an early metal's d and 0.7 for a metal's p."}, "notes": ["Our DFT code projects the states on free atoms' orbitals, made orthogonal by Löwdin's method, and our own script averages over energy, so counts and shares are approximate.", "A shell's centre is the mean energy of the middle 80% of its filled states, over all its element's atoms, and its marks are the means around their 10% and 90% points. Its count includes its share of the bonds, so a formally empty shell has one too.", "Energies are from the valence-band top, and states are counted down to −12 eV. A shell may have gaps between its marks, so its centre is a mean and needn't be a level. Weight in a distant band can pull a mark far out, and the centre too.", "The shares of the highest filled and the lowest empty state are means over any states that are degenerate with them. Those within 0.3 eV can differ, since a flatter band nearby can outweigh that state.", "The rest of the states lies in shells that aren't named, such as most elements' outer s, or in no orbital, as between the atoms.", "The remaining notes are on the crystal's structure and ground state.", "In a crystal of molecules, the gap in r²SCAN+rVV10 was typically 35 to 45% narrower than by G₀W₀ in our tests."], "caution": "Some of these results are doubtful; see the notes after them.", "structure": {"cell": {"a": 4.52, "b": 21.225, "c": 6.894, "beta": 94.76}, "sites": [["C", "4e", 0.0752, 0.1241, 0.115], ["H", "4e", 0.0076, 0.0786, 0.5559], ["H", "4e", 0.1239, 0.6855, 0.7762], ["H", "4e", 0.1885, 0.7018, 0.4464], ["H", "4e", 0.1939, 0.6452, 0.1695], ["H", "4e", 0.1901, 0.2177, 0.8208], ["H", "4e", 0.2364, 0.0455, 0.4068], ["H", "4e", 0.3029, 0.1218, 0.4861], ["H", "4e", 0.3367, 0.0466, 0.12], ["H", "4e", 0.3635, 0.0978, 0.9262], ["N", "4e", 0.0393, 0.6706, 0.4952], ["N", "4e", 0.0509, 0.6113, 0.2164], ["N", "4e", 0.0587, 0.1784, 0.8188], ["N", "4e", 0.141, 0.0884, 0.4423], ["N", "4e", 0.3001, 0.0904, 0.0623], ["Cl", "4e", 0.3224, 0.5428, 0.7838], ["Cl", "4e", 0.4675, 0.7083, 0.045]], "relaxed_in": "r²SCAN+rVV10", "starting_structure": "a measured one from the Crystallography Open Database"}, "values": {"filled_shells": {"C 2p": {"electrons_per_atom": 1.7, "centre_eV": -6.33, "lower_mark_eV": -9.6, "upper_mark_eV": -4.2}, "H 1s": {"electrons_per_atom": 0.5, "centre_eV": -7.24, "lower_mark_eV": -10.1, "upper_mark_eV": -3.0}, "N 2p": {"electrons_per_atom": 3.8, "centre_eV": -5.62, "lower_mark_eV": -9.7, "upper_mark_eV": -0.6}, "Cl 3p": {"electrons_per_atom": 5.7, "centre_eV": -0.84, "lower_mark_eV": -1.5, "upper_mark_eV": -0.3}}, "shares_within_0.3_eV_of_the_valence_band_top_percent": {"Cl 3p": 48, "N 2p": 46, "H 1s": 2, "C 2p": 1, "the rest": 3}, "shares_within_0.3_eV_of_the_conduction_band_bottom_percent": {"C 2p": 42, "N 2p": 39, "H 1s": 4, "Cl 3p": 1, "the rest": 13}, "shares_of_the_highest_filled_state_percent": {"Cl 3p": 56, "N 2p": 40, "H 1s": 2, "the rest": 2}, "shares_of_the_lowest_empty_state_percent": {"N 2p": 32, "C 2p": 31, "H 1s": 14, "Cl 3p": 1, "the rest": 22}}, "ground_state": {"method": "r²SCAN+rVV10", "program": "our DFT code", "energy_above_hull_meV_per_atom": 188, "magnetic_order": "none"}, "notes_on_the_results": {"notes": ["What a shell has below the lowest energy that is counted, as in the 2s bands of N, O and F, is left out, so its count can be short. That limit may run through a band here, so the marks and centres of H 1s may depend on it."]}, "run_times": {"this_property": ["Our DFT code, r²SCAN+rVV10 single point with density of states (68 atoms, 72 k-points, 288-point k-mesh for the density of states): 3.2 min on 16 vCPUs (Intel Xeon)."]}}